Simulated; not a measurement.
{"formula": "Mn5GeSi2", "space_group": "Amm2", "property": "orbital make-up of the electronic states", "method": {"name": "r²SCAN, with Löwdin's projections of the states", "program": "our DFT code", "known_error": "In our tests on 61 crystals, our DFT code and VASP agreed within 0.05 eV on a centre and 1 point on a share nine times in ten, but another choice of orbitals often changes a share by 10 to 60% of itself, and typically moves a centre by 0.1 eV, or by 0.3 for an early metal's d and 0.7 for a metal's p."}, "notes": ["Our DFT code projects the states on free atoms' orbitals, made orthogonal by Löwdin's method, and our own script averages over energy, so counts and shares are approximate.", "A shell's centre is the mean energy of the middle 80% of its filled states, over all its element's atoms, and its marks are the means around their 10% and 90% points. Its count includes its share of the bonds, so a formally empty shell has one too.", "Energies are from the Fermi level, and states are counted down to −12 eV, or −17 for Ge 4s, Ge 4p and Si 3p. A shell may have gaps between its marks, so its centre is a mean and needn't be a level. Weight in a distant band can pull a mark far out, and the centre too.", "Densities of states are of both spins, and are converged to about 5%, except beside narrow peaks and in dips. Those at the Fermi level are averaged over about 0.1 eV, so beside a steep edge they take in its tail.", "The rest of the states lies in shells that aren't named, such as most elements' outer s, or in no orbital, as between the atoms. Most metals' empty p shells aren't projected on, so their neighbours' counts and shares take in part of that weight.", "The remaining notes are on the crystal's structure and ground state.", "r²SCAN can give a metal moments that are too large, or that the real one lacks, and can choose the wrong order.", "r²SCAN's large moments on Mn made several metals' volumes over 5% too large in our tests."], "structure": {"cell": {"a": 4.881, "b": 12.17, "c": 7.033}, "sites": [["Mn", "2a", 0, 0, 0.0072], ["Mn", "2b", 0.5, 0, 0.5], ["Mn", "4d", 0, 0.1183, 0.3792], ["Mn", "4e", 0.5, 0.1208, 0.1332], ["Mn", "8f", 0.253, 0.1649, 0.7528], ["Ge", "4d", 0, 0.1992, 0.0558], ["Si", "2a", 0, 0, 0.6557], ["Si", "2b", 0.5, 0, 0.8557], ["Si", "4e", 0.5, 0.1988, 0.4518]], "relaxed_in": "r²SCAN", "starting_structure": "a calculated one from the Materials Project"}, "values": {"filled_shells": {"Mn 3d": {"electrons_per_atom": 5.8, "centre_eV": -2.51, "lower_mark_eV": -4.7, "upper_mark_eV": -0.8}, "Ge 4s": {"electrons_per_atom": 1.4, "centre_eV": -9.89, "lower_mark_eV": -11.9, "upper_mark_eV": -5.0}, "Ge 4p": {"electrons_per_atom": 3.2, "centre_eV": -4.29, "lower_mark_eV": -7.6, "upper_mark_eV": -1.6}, "Si 3p": {"electrons_per_atom": 3.2, "centre_eV": -4.24, "lower_mark_eV": -7.5, "upper_mark_eV": -1.7}}, "states_at_the_fermi_level_per_eV_per_atom": 0.33, "mean_states_per_eV_per_atom_in_ranges_from_the_fermi_level": {"−1.5 to 0 eV": 0.76, "−0.3 to 0 eV": 0.39, "0 to 0.3 eV": 0.4, "0 to 1.5 eV": 0.57}, "shares_at_the_fermi_level_percent": {"Mn 3d": 74, "Si 3p": 10, "Ge 4p": 5, "Ge 4s": 1, "the rest": 10}, "states_at_the_fermi_level_per_eV_per_atom_of_its_element": {"Mn 3d": 0.39, "Ge 4s": 0.017, "Ge 4p": 0.14, "Si 3p": 0.14}}, "ground_state": {"method": "r²SCAN", "program": "our DFT code", "energy_above_hull_meV_per_atom": 9, "magnetic_order": "ferromagnetic"}, "notes_on_the_results": {"notes": ["Within 1.5 eV of the Fermi level the density of states, per eV and atom and averaged over about 0.1 eV, is highest (1.22) at −1.10 eV. Within 1.5 eV of the Fermi level it is lowest (0.33) at the Fermi level."]}, "run_times": {"this_property": ["Our DFT code, r²SCAN single point with density of states (16 atoms, 252 k-points, 1,694-point k-mesh for the density of states, spin-polarised): 3.3 min on 16 vCPUs (AMD EPYC)."]}}